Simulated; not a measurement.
{"formula": "CsAgCl2", "space_group": "P4/nmm", "property": "band gap under pressure", "method": {"name": "r²SCAN+rVV10, from cells of slightly less and more volume with the shape and atoms relaxed, at 0 K", "program": "dft", "known_error": "In our tests of r²SCAN on nine mostly stiff crystals without moments, the gap's dE/d ln V was on average 1.0 eV from the measured one and its dE/dP 7 meV per GPa, though a soft crystal's error per GPa can be many times that."}, "notes": ["The remaining notes are on the crystal's structure and ground state.", "r²SCAN+rVV10 puts Cu's and Ag's filled d levels too high, so such a compound's gap is typically 1 to 2 eV too narrow, and can close."], "values": {"gap_slope_with_pressure_meV_per_GPa": 132, "gap_slope_with_log_volume_eV": -2.97, "least_direct_gap_slope_with_log_volume_eV": -2.43, "hydrostatic_bulk_modulus_GPa": 22.5}, "structure": {"origin_choice": 2, "cell": {"a": 5.001, "c": 9.742}, "sites": [["Cs", "2c", 0.25, 0.25, 0.2917], ["Ag", "2c", 0.25, 0.25, 0.8976], ["Cl", "2a", 0.75, 0.25, 0], ["Cl", "2c", 0.25, 0.25, 0.6408]], "relaxed_in": "r²SCAN+rVV10", "starting_structure": "a calculated one from the Materials Project"}, "ground_state": {"method": "r²SCAN+rVV10", "program": "dft", "energy_above_hull_meV_per_atom": 0, "band_gap_eV": 2.88, "magnetic_order": "none"}, "notes_on_the_results": {"notes": ["With 2% less and more volume (steps of 0.02 in ln V), and the shape and atoms relaxed, the pressure changes by +0.48 and −0.42 GPa, which is a bulk modulus of 22.5 GPa. Each 1% of volume changes a by 0.35% and c by 0.31%.", "The r²SCAN+rVV10 gap changes by +60 meV when squeezed and by −59 meV when stretched, so dE/d ln V is −2.97 eV and dE/dP is 131.8 meV per GPa.", "The least direct gap changes by +50 meV when squeezed and by −47 meV when stretched, so its dE/d ln V is −2.43 eV and its dE/dP is 108.2 meV per GPa."]}, "run_times": {"this_property": ["r²SCAN+rVV10 relaxation in a fixed cell, 5 runs (8 atoms, 192 k-points): from 8 s (3 steps) to 12 s (4 steps) on 16 vCPUs (Intel Xeon), summing to 47 s.", "r²SCAN+rVV10 single point with band energies, 3 runs (8 atoms, 75 k-points): from 14 s (bands at 15 k-points) to 15 s (bands at 22 k-points) on 4 vCPUs (Intel Xeon), summing to 44 s.", "Together these used 15 vCPU-minutes."]}}